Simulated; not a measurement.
{"formula": "ThOs4As12", "space_group": "Im-3", "property": "effective masses", "method": {"name": "r²SCAN without spin–orbit coupling or phonons, as the bare bands' conductivity masses, averaged over each edge's carriers at 300 K", "program": "The DFT code and BoltzTraP2 26.3.1", "known_error": "We have no test on the bands of thorium, whose masses depend strongly on the functional."}, "notes": ["The distance to the next band is the least at one k-point, among the states within 0.1 eV of the edge.", "In reality an actinide's 5f bands are much changed by spin–orbit coupling and by correlation, which are left out, so the figures for any edge that is made of them are only a rough guide."], "values": {"electron_mass_mₑ": 1.0, "electron_density_of_states_mass_mₑ": 4.2, "effective_density_of_conduction_states_at_300_K_per_cm3": 2.2e+20, "conduction_bottom_at": "N", "distance_to_the_next_conduction_band_eV": 0.08, "hole_mass_mₑ": 0.35, "hole_density_of_states_mass_mₑ": 0.35, "effective_density_of_valence_states_at_300_K_per_cm3": 5.2e+18, "valence_top_at": "Γ", "distance_to_the_next_valence_band_eV": 0.07}, "structure": {"cell": {"a": 8.56}, "sites": [["Th", "2a", 0, 0, 0], ["Os", "8c", 0.25, 0.25, 0.25], ["As", "24g", 0, 0.1487, 0.347]], "relaxed_in": "r²SCAN", "starting_structure": "a calculated one from the Materials Project"}, "ground_state": {"method": "r²SCAN", "program": "dft", "energy_above_hull_meV_per_atom": 0, "magnetic_order": "none"}, "notes_on_the_results": {"notes": ["The remaining notes are on the crystal's structure and ground state.", "At its size, the gap in r²SCAN is typically 20 to 40% too narrow, by our tests, and can be under half the real one."]}, "run_times": {"this_property": ["r²SCAN single point with band energies (17 atoms, 5×5×5 k-mesh, bands at 18 k-points): 23 s on 4 vCPUs (AMD EPYC).", "r²SCAN single point with band energies, 5 runs (17 atoms, 5×5×5 k-mesh): from 15 s (bands at 99 k-points) to 29 s (bands at 320 k-points) on 16 vCPUs (AMD EPYC), summing to 2.0 min.", "BoltzTraP2, band interpolation and Boltzmann transport (17 atoms, 5 bands, 449 irreducible k-points): 9 s on 4 vCPUs (Intel Xeon).", "Together these used 34 vCPU-minutes."]}}